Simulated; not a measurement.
{"formula": "Y2Pt2Ge", "space_group": "C2/c", "property": "Bader charges", "method": {"name": "r²SCAN, with Bader's analysis of the density", "program": "our DFT code", "known_error": "In our tests on over 100 crystals, our DFT code's and VASP's mean charges of an element differed by 0.01 e in the median, and by about 0.3 e at most, in perchlorates, where our DFT code's match a calculation with all the electrons."}, "notes": ["A Bader charge is not an oxidation state: in a salt it's usually smaller, and in an alloy it also counts how the atoms share the space.", "Our own script averages the atoms' charges, and gives any maximum of the density on a bond between two like atoms of a non-metal or metalloid to those atoms.", "Electrons between the atoms, as in an electride, count as an atom's unless the density has a maximum there.", "The values leave out spin–orbit coupling."], "structure": {"cell": {"a": 9.709, "b": 5.586, "c": 7.784, "beta": 106.01}, "sites": [["Y", "8f", 0.153, 0.1328, 0.1532], ["Pt", "8f", 0.1295, 0.378, 0.4903], ["Ge", "4e", 0, 0.6892, 0.25]], "relaxed_in": "r²SCAN", "starting_structure": "a calculated one from the Alexandria database"}, "values": {"mean_charges_e": {"Y": 1.73, "Pt": -1.46, "Ge": -0.53}, "mean_basin_volumes_Å3": {"Y": 15.1, "Pt": 25.0, "Ge": 21.2}}, "ground_state": {"method": "r²SCAN", "program": "our DFT code", "energy_above_hull_meV_per_atom": 98, "magnetic_order": "none"}, "run_times": {"this_property": ["Our DFT code, r²SCAN single point with Bader charges (10 atoms, 450 k-points): 20 s on 16 vCPUs (Intel Xeon)."]}}